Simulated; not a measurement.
{"property": "capture of carriers at a defect's level", "host": "monoclinic HfO₂", "formula": "HfO2", "space_group": "P2_1/c", "defect": "In on a site of Hf next to In on a site of Hf", "symbol": "In_Hf–In_Hf", "level": "(0/-1)", "series": ["Capture at the levels of In_Hf–In_Hf in monoclinic HfO₂", "Capture at the (0/-1) level of In_Hf in monoclinic HfO₂, alone and with a neighbouring defect"], "method": "Every value is calculated by DFT, and not measured, in our plane-wave PAW DFT code. Each is under its method's name: the screened hybrid HSE06; DD-r²SCAN, which is r²SCAN with a share of 1/ε∞ = 0.22 of unscreened exact exchange; the middle-range hybrid HISS; or plain r²SCAN, whose gap is too narrow. The cell has 144 sites, on r²SCAN's lattice, with one mean-value k-point and smooth cutoffs centred on 510 eV (HSE06 and HISS) and 540 eV (DD-r²SCAN and r²SCAN). Each charge's start came from a search of many sites, shapes and spins in r²SCAN and HSE06, on an earlier build. HSE06 relaxed those starts. To find two states that a downhill path joins, one charge's structure is then given the other charge and relaxed. Each method relaxed both states at those spins, and followed each along the line through the minima, with closed shells kept unpolarised. Lower electronic states were searched for at both minima's structures, and not at the other points. The points take a looser SCF tolerance than the default, which moved a test's energy by under 0.2 meV. Where the carrier leaves its orbital on the defect, the difference of the two curves is extended as a straight line. Levels have Kumagai and Oba's correction (Phys. Rev. B 89, 195205), and count from that method's own band edges. The ions beyond the cell are added, as a second vibration that a point charge displaces, to the relaxation energies, Huang–Rhys factors, light, barriers and cross-sections. Cross-sections follow Alkauskas, Yan and Van de Walle (Phys. Rev. B 90, 075202), on each method's anharmonic curves. All take HSE06's electron–phonon coupling with the bands within 26 meV of the edge, uncorrected for the cell's charge, and a point charge's Sommerfeld factor at HSE06's harmonic mean mass. That analysis is by our own code. There is no spin–orbit coupling, dispersion term, vibrational entropy or narrowing of the gap by vibrations.", "lab_check": {"result": "This kind missed most of the marks that were set before it was compared with measurements. Only its levels passed. The figures are HSE06's, mostly for Si, Ge and GaN, and no gate oxide or silicon nitride was checked.", "levels": "Passed in HSE06 and DD-r²SCAN, and missed in the other two. 55 of 57 were found, and missed by 0.13 eV on average (10% of the gap), and by up to 0.67. DD-r²SCAN's missed by 0.13, HISS's by 0.18 and r²SCAN's by 0.28. Differences within a host missed by 0.14 eV, which is 90% of their mean size, though those over 0.2 eV had the right sign in 93% of pairs. The only three in oxides (Ga₂O₃ and ZnO) were all about 0.4 eV too shallow (34 to 71% of their depth). HSE06's gaps of GaN and AlN are 8% too narrow, and the other hybrids' 5 to 16% too wide. Oxides' gaps may be further off.", "relaxation_energies": "Missed. 20 were too large by 0.17 eV on average (53% of the measured mean), as an offset and not a factor, and the other hybrids' were larger still. In GaN about 0.07 eV of that comes from how the measured ones are defined. Changes within a host were good to 28%, and those over 0.1 eV had the right sign in 96% of pairs. Ten phonon energies were 37% too low, largely as they leave out the ions beyond the cell.", "light": "Missed. All 16 energies were too low, by 0.45 eV on average (17%; DD-r²SCAN's missed by 12% and HISS's by 11%) and by up to 1.3 in ZnO, though changes over 0.2 eV within a host all had the right sign. Ten widths in GaN were within 11% on average, but their order was unreliable.", "cross_sections": "Missed badly. 30 of 44 got a value. The 16 that release under three times their relaxation energy were off by a median factor of 10, and by up to 10⁵. The other 14 were off by a median factor of about 6,000, and by up to 10¹⁰ or more, nearly all too low, as were all 7 at attractive centres.", "barriers": "Missed. The cross-sections' own had a value for only 11, which missed by 0.02 eV on average, or as much as their size. Of the 16 classical barriers on the curves, 8 were under 0.1 eV, and the rest were 0.12 to 2.3 eV. So a high barrier or a small cross-section here doesn't show that the real capture is slow."}, "known_error": "A random sample, of 69 levels of 25 defects, was repeated in HSE06 in a cell about twice as large, at one k-point. In gaps over 2 eV the levels moved by 0.3% of the gap on average, the relaxation energies by 1.5% of their mean and the barriers by 5% of theirs. In narrower gaps those were 1.3%, 7% and 27%, the last mostly in a few cases. Cross-sections typically moved under twofold, but at worst by over 10⁵ (in Ge). By the later, fuller set of those repeats, about one in nine distances between the minima, and one in seven Huang–Rhys factors, moved by 10% or more. Searching 26 crossings in all coordinates changed their barriers by about 20% of their mean, and lowered 5 by over 0.1 eV. In a small cell, VASP's HSE06 repeated 172 sums of the two relaxation energies to 0.3% of their mean in the wider gaps, and to 0.5% in the narrower. In one more it ended in another electronic state, and was 55% higher. A barrier that rests on an extended curve is rough. Searching 61 defects again, with three times the random moves, found a lower state at 7 of their 183 stable charges (4%).", "definitions": "Q is the mass-weighted distance along the straight line from the higher charge's minimum (x = 0) to the lower's (x = 1). A charge's relaxation energy is its energy at the other's structure above its own minimum. Its phonon energy is from the cell's curvature along Q about that minimum, and its Huang–Rhys factor counts the phonons in its relaxation. A barrier on the curves is the least classical energy at which the two states meet, with the carrier at its band's edge. Tunnelling or a crossing off the line can make a real activation energy far lower, and a repulsive centre's field adds to it. Marcus's is (released − λ)²/4λ, for the mean relaxation energy λ, where the two are within twofold. A capture is inverted if it releases more than the final charge's relaxation energy. Light's energies are vertical ones, between the level and that band's edge. They're given where they lie in the gap and both charges keep the carrier on the defect, and don't show that it glows. A width is at half height, for a Gaussian. It takes one vibration along the line for all those in the cell, and so is narrower than they would give wherever soft and stiff ones both take part. A cross-section is for direct capture by many phonons alone, into one final structure, and is the coefficient over √(3kT/m), with the density-of-states mass. It leaves out capture through excited or hydrogen-like states, other vibrations, Auger capture and light, so a real one can be far larger. The carrier is taken to be in its band, though many oxides trap holes by themselves. A host's atom between the sites, with an empty site beside it, has sometimes just swung aside by about 1 Å, with its bonds whole. A small v is a vacancy.", "notes_with_values_in_HSE06_unless_they_name_another_method": ["In this host HSE06 traps a hole with no defect, about 0.11 eV from its band's edge. So a defect binds one only by as much as its level is deeper than that.", "Some of these results are doubtful; see the notes after them."], "band_gap_eV": {"HSE06": 5.72, "DD-r²SCAN": 6.58, "HISS": 6.58, "r²SCAN": 4.59}, "level_above_valence_band_eV": {"HSE06": 1.7, "DD-r²SCAN": 1.85, "HISS": 2.18, "r²SCAN": 0.61}, "distance_between_the_minima_u½Å": {"HSE06": 6.01, "DD-r²SCAN": 6.03, "HISS": 6.06, "r²SCAN": 5.47}, "longest_move_of_an_atom_Å": {"HSE06": 0.98, "DD-r²SCAN": 0.97, "HISS": 0.96, "r²SCAN": 0.98}, "part_of_each_relaxation_energy_from_ions_beyond_the_cell_eV": 0.28, "states": [{"charge": 0, "net_spin_μB": 0, "structure_in_HSE06": "One In lies on a 7-fold site of Hf, with 7 O at 2.08 to 2.42 Å. One In lies on a 7-fold site of Hf, with 6 O at 2.08 to 2.30 Å. Those two atoms are 3.60 Å apart. Of the host's other atoms, these have drawn together: O–O from 2.79 to 1.46 Å.", "relaxation_is_a_rough_one_from_an_extended_curve_in": "HSE06, DD-r²SCAN, HISS and r²SCAN", "relaxation_energy_eV": {"HSE06": 2.65, "DD-r²SCAN": 2.85, "HISS": 3.6, "r²SCAN": 3.06}, "phonon_energy_meV": {"HSE06": 76, "DD-r²SCAN": 76, "HISS": 83, "r²SCAN": 66}, "Huang_Rhys_factor": {"HSE06": 35.0, "DD-r²SCAN": 37.0, "HISS": 43.0, "r²SCAN": 45.0}}, {"charge": -1, "net_spin_μB": 1, "structure_in_HSE06": "One In lies on a 7-fold site of Hf, with 7 O at 2.11 to 2.31 Å. One In lies on a 7-fold site of Hf, with 7 O at 2.11 to 2.37 Å. Those two atoms are 3.57 Å apart.", "relaxation_energy_eV": {"HSE06": 4.09, "DD-r²SCAN": 4.4, "HISS": 4.6, "r²SCAN": 3.92}, "phonon_energy_meV": {"HSE06": 28, "DD-r²SCAN": 30, "HISS": 31, "r²SCAN": 26}, "Huang_Rhys_factor": {"HSE06": 140.0, "DD-r²SCAN": 140.0, "HISS": 140.0, "r²SCAN": 140.0}}], "electron_capture": {"reaction": "In_Hf–In_Hf(0) + e⁻ → In_Hf–In_Hf(-1)", "centre": "neutral", "energy_released_eV": {"HSE06": 4.02, "DD-r²SCAN": 4.73, "HISS": 4.4, "r²SCAN": 3.98}, "barrier_rests_on_an_extended_curve_in": "HSE06, DD-r²SCAN and HISS", "barrier_on_the_curves_eV": {"HSE06": 0.0, "DD-r²SCAN": 0.01, "HISS": 0.01, "r²SCAN": 0.0}, "Marcus's_barrier_eV": {"HSE06": 0.03, "DD-r²SCAN": 0.08, "HISS": 0.01, "r²SCAN": 0.02}, "emitted_light_eV": {"DD-r²SCAN": 0.33, "r²SCAN": 0.06}, "no_cross_section": "No usable electron–phonon coupling was obtained."}, "hole_capture": {"reaction": "In_Hf–In_Hf(-1) + h⁺ → In_Hf–In_Hf(0)", "centre": "attractive", "energy_released_eV": {"HSE06": 1.7, "DD-r²SCAN": 1.85, "HISS": 2.18, "r²SCAN": 0.61}, "barrier_rests_on_an_extended_curve_in": "r²SCAN", "Marcus's_barrier_eV": {"HSE06": 0.21, "DD-r²SCAN": 0.22, "HISS": 0.23, "r²SCAN": 0.59}, "absorbed_light_that_frees_the_carrier_eV": {"DD-r²SCAN": 6.25, "r²SCAN": 4.52}, "doubts_on_the_cross_section": "The coupling was taken at a minimum beyond the stretch over which the curves follow one orbital, so it may be another orbital's. An attractive centre often captures much faster through its hydrogen-like states.", "direct_multiphonon_cross_section_at_300_K_cm²": {"HSE06": 8.7e-19, "DD-r²SCAN": 6.6e-19, "HISS": 2.5e-20, "r²SCAN": 1.9e-21}, "its_range_among_the_hybrids_in_decades": 1.5, "in_HSE06": {"coupling_eV_per_u½Å": 0.046, "coupling_taken_at": "In_Hf–In_Hf(0)", "Sommerfeld_factor_at_300_K": 15.0, "coefficient_at_300_K_cm³_per_s": 5.7e-12, "cross_section_cm²": {"150 K": 2.6e-23, "450 K": 4.4e-17}, "its_activation_energy_near_300_K_eV": 0.3}}, "agreement_between_methods": {"the_level_lies": {"in the gap's lower half": "HSE06, DD-r²SCAN, HISS and r²SCAN"}, "the_lower_barrier_on_the_curves_is": {"the electron's": "HSE06, DD-r²SCAN, HISS and r²SCAN"}, "the_electron's_capture_is": {"not inverted": "HSE06 and HISS", "inverted": "DD-r²SCAN and r²SCAN"}, "the_hole's_capture_is": {"not inverted": "HSE06, DD-r²SCAN, HISS and r²SCAN"}, "range_of_λ_among_the_hybrids_as_percent_of_its_mean": 20}, "atoms_in_HSE06": {"orbital_that_takes_the_carrier": "By Löwdin's projections at x = 0.44 and one k-point, which can make like atoms differ, it has 45% on O6 (mostly p) and 35% on O12 (mostly p), and 3% on the half of the atoms that is furthest from the defect.", "bonds_and_near_distances_that_change_most_Å_from_0_to_-1": ["O12–O6 1.459 → 2.733", "O6–In2 3.151 → 2.270", "Hf3–O6 2.902 → 3.769", "O12–In1 2.417 → 2.213", "Hf3–O12 2.179 → 2.013", "Hf1–O12 2.182 → 2.040"], "columns": "atom | place at x = 0, in Å from the defect's middle | move to x = 1, in Å | moments at x = 0 and 1, in μB | Bader charges likewise", "nearest_atoms": ["In1 | -0.24 -1.20 1.32 | 0.03 0.07 0.10 | 0.00 0.01 | 2.04 2.05", "In2 | 0.24 1.20 -1.32 | 0.03 0.00 0.07 | 0.00 0.01 | 2.01 2.05", "O1 | 2.01 2.15 -0.78 | 0.07 0.10 -0.11 | 0.00 0.00 | -1.34 -1.34", "O2 | -0.88 -2.59 -0.10 | 0.03 0.04 0.04 | 0.00 0.00 | -1.38 -1.38", "O3 | 1.43 -0.43 -1.89 | 0.01 0.01 -0.02 | 0.00 0.04 | -1.34 -1.33", "O4 | 1.61 -2.11 1.70 | 0.02 -0.01 -0.02 | 0.00 0.01 | -1.34 -1.34", "O5 | -0.43 2.65 -2.69 | 0.01 -0.01 0.01 | 0.00 0.00 | -1.38 -1.38", "O6 | 0.96 0.54 1.68 | 0.17 -0.09 -0.96 | 0.00 0.80 | -0.72 -0.80", "O7 | -1.21 0.03 -0.24 | -0.12 0.00 -0.01 | 0.00 0.00 | -1.37 -1.38", "O8 | -1.28 -2.62 2.61 | -0.02 -0.02 0.01 | 0.00 0.00 | -1.39 -1.39", "O9 | -1.69 0.09 2.45 | -0.10 0.01 -0.03 | 0.00 0.00 | -1.40 -1.40", "O10 | -0.83 2.73 0.00 | -0.02 -0.01 0.00 | 0.00 0.00 | -1.39 -1.39", "O11 | -0.91 0.05 -2.94 | 0.00 -0.01 0.01 | 0.00 0.00 | -1.39 -1.40", "O12 | 0.92 0.03 3.04 | -0.30 -0.34 0.25 | 0.00 0.03 | -0.77 -1.33", "Hf1 | 2.40 -1.49 3.54 | -0.11 0.04 0.01 | 0.00 0.00 | 2.76 2.77", "Hf2 | 2.82 1.60 1.06 | 0.06 0.02 -0.09 | 0.00 0.01 | 2.76 2.75", "Hf3 | -0.64 1.20 4.01 | 0.04 -0.08 0.00 | 0.00 0.00 | 2.78 2.76", "O13 | 0.23 0.34 5.73 | -0.08 0.13 0.18 | 0.00 0.00 | -1.37 -1.36"]}, "curves_in_HSE06": {"columns": "x | Q in u½Å | the cell's energy in eV above its own minimum, of In_Hf–In_Hf(0) | of In_Hf–In_Hf(-1). Brackets mark a point that the curve leaves out, as one charge's electrons are changing their state there or before it, and a dash one that wasn't obtained.", "points": ["-0.26 | -1.58 | 2.658 | –", "-0.21 | -1.25 | 1.448 | –", "-0.15 | -0.88 | 0.633 | –", "-0.10 | -0.58 | 0.244 | (4.452)", "0.00 | 0.00 | 0.000 | (3.809)", "0.11 | 0.67 | 0.209 | 2.624", "0.22 | 1.34 | 0.666 | 1.615", "0.33 | 2.00 | 1.193 | 0.958", "0.44 | 2.67 | 1.678 | 0.560", "0.56 | 3.34 | 2.038 | 0.327", "0.67 | 4.01 | 2.221 | 0.192", "0.78 | 4.67 | 2.285 | 0.111", "0.89 | 5.34 | (2.303) | 0.042", "1.00 | 6.01 | (2.330) | 0.000", "1.22 | 7.36 | (2.588) | 0.235", "1.35 | 8.13 | (2.950) | 0.617", "1.52 | 9.12 | (3.734) | 1.430", "1.67 | 10.06 | (4.893) | 2.641"]}, "host_crystal": {"primitive_cell_Å": ["5.1136 0.0000 -0.0068", "0.0000 5.1816 0.0000", "-0.8647 0.0000 5.2237"], "supercell_matrix": [[-1, 2, -1], [1, 2, 1], [2, -1, -1]], "nearest_image_Å": 12.4, "means_over_directions_in_r²SCAN": {"optical_permittivity": 4.55, "static_permittivity": 17.6, "mean_longitudinal_optical_phonon_meV": 83}, "masses_of_one_band_and_valley_in_HSE06": {"electron": {"density_of_states": 1.6, "harmonic_mean": 1.3}, "hole": {"density_of_states": 3.1, "harmonic_mean": 2.7}}}, "notes_on_the_results": {"notes_with_values_in_HSE06_unless_they_name_another_method": ["In_Hf–In_Hf(-1) is never the lowest charge (a negative U), by at least 0.38 eV: 0 and -2 are equal at 1.31 eV from the valence band's edge.", "In HSE06, DD-r²SCAN and HISS the carrier changes its orbital on the defect between the minima. The curves keep to one orbital, so barriers beyond that change are less sure.", "In HSE06, DD-r²SCAN, HISS and r²SCAN an atom moves by over 0.6 Å, so one straight vibration describes the change only roughly."]}, "run_times": ["HSE06 relaxation and search for lower electronic states in our DFT code, 3 runs (144 atoms): 29 to 75 s each on one H100.", "HSE06 in our DFT code: both charges' relaxations, the points of both curves, and the searches for lower electronic states (144 atoms): 392 s on one H100.", "HSE06 relaxation of the perfect supercell, and band edges in the primitive cell, in our DFT code (144 atoms): 19 s on one H200.", "HSE06 electron–phonon couplings with the band edges in our DFT code (144 atoms): 71 s on one H100.", "DD-r²SCAN in our DFT code: both charges' relaxations, the points of both curves, and the searches for lower electronic states (144 atoms): 459 s on one H100.", "DD-r²SCAN relaxation of the perfect supercell, and band edges in the primitive cell, in our DFT code (144 atoms): 17 s on one H200.", "HISS in our DFT code: both charges' relaxations, the points of both curves, and the searches for lower electronic states (144 atoms): 468 s on one H100.", "HISS relaxation of the perfect supercell, and band edges in the primitive cell, in our DFT code (144 atoms): 49 s on one H200.", "r²SCAN in our DFT code: both charges' relaxations, the points of both curves, and the searches for lower electronic states (144 atoms): 1,911 s on 32 vCPUs (AMD EPYC 9755).", "r²SCAN relaxation of the perfect supercell, and band edges in the primitive cell, in our DFT code (144 atoms): 20 s on 32 vCPUs (AMD EPYC)."]}